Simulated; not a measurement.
{"series": "Wet etching of GeH(SiH₃)₂–SiH₃, with 3 further water molecules", "what_changes": "the etchant", "about": "These values are gathered from the members' own records, and the series may have further members that aren't given here. A pair of members is compared in the methods that have both. The methods disagree on it if two put it in opposite orders, each by more than any stated margin, and it's otherwise too close to tell if one is within that margin. Signs are counted likewise. A percentage is null where the mean size is within the margin. Agreement between methods doesn't show that they're right.", "quantities": [{"quantity": "the free-energy barrier at 25 °C, in kJ/mol, as the largest rise from the separate reactants, their complex or an intermediate", "methods_and_checks": ["Each cluster is a free molecule, whose name gives the bond that breaks after a dash, or as atoms 1 and 2 of its SMILES, and one step's rate isn't a film's etch rate. The functionals' values are def2-TZVPD single points by PySCF 2.15.1, in SMD water unless another continuum is named, on B3LYP-D4's structures, which a learned potential proposed, and with B3LYP-D4's vibrations. Any CCSD(T) is Psi4 1.11's DLPNO, with MP2's correction to the basis limit and ωB97M-V's solvation. The separate reactants are the cluster alone, and the etchant with its waters, each at 1 mol/L but for water, which is pure. Every method's barrier is along the path whose top is the lowest found by ωB97M-V, though it may start from a minimum beside that path, and every method's highest free energy is on that same path, which needn't be the lowest by the other methods. These calculations missed their check against measurements. ωB97M-V's barriers are 13 kJ/mol (17%) off on average for molecules in water, and order 49 of 53 clearly different pairs rightly, but its differences are about as far off as the measured ones are large. Against films' etch rates it's 27 kJ/mol (30%) off for Si, Ge and their compounds, and 44 (54%) too low for metals' oxides. It orders only 24 of 35 clear pairs of films rightly, and wrongly makes nitride faster than silica in dilute HF, and Ge slower than Si in H₂O₂.", {"for": ["OH⁻", "H₃O⁺ (hydrolysis)", "water, helped by NH₃", "OH⁻ with N(CH₃)₄⁺"], "about": "Water's own path also runs in such a bath, so a barrier above water's doesn't mean that this etchant slows the step."}, {"for": ["HF with H₃O⁺", "F⁻ with NH₄⁺", "HF₂⁻ with NH₄⁺", "OH⁻ with N(CH₃)₄⁺", "H₂O₂ with HF, as an oxidant", "H₂O₂ with F⁻, as an oxidant", "H₂O₂ with NH₃, as an oxidant", "H₂O₂ with HCl, as an oxidant", "peracetic acid with HF, as an oxidant", "H₂SO₅, as an oxidant"], "about": "The etchant's parts start together, and the cost of bringing them together from a dilute bath is left out."}, {"for": ["H₂O₂, as an oxidant", "HO₂⁻, as an oxidant", "peracetic acid, as an oxidant", "H₂O₂ with HF, as an oxidant", "H₂O₂ with F⁻, as an oxidant", "H₂O₂ with NH₃, as an oxidant", "H₂O₂ with HCl, as an oxidant", "peracetic acid with HF, as an oxidant", "H₂SO₅, as an oxidant"], "about": "In our oxidations by peroxides, ωB97M-V is on average 14 kJ/mol (about 12% of the barrier) above CCSD(T) at 100 highest saddles whose O–O is over 1.7 Å, by up to 49, but on average level with it at 292 shorter ones. So a barrier with a long O–O is probably too high, and its choice between two mechanisms with unlike O–O lengths is unreliable."}, {"for": ["H₂O₂, as an oxidant", "HO₂⁻, as an oxidant", "peracetic acid, as an oxidant", "H₂O₂ with HF, as an oxidant", "H₂O₂ with F⁻, as an oxidant", "H₂O₂ with NH₃, as an oxidant", "H₂O₂ with HCl, as an oxidant", "peracetic acid with HF, as an oxidant", "H₂SO₅, as an oxidant", "ClO⁻, as an oxidant"], "about": "The products' complex is the lowest oxidised form that was found, which may lie further steps beyond the last saddle."}, {"for": ["ClO⁻, as an oxidant"], "about": "The search sought only the transfer of the oxidant's O, and not of its Cl, which may be much faster."}], "members": [{"member": "water", "note": "Direct.", "ωB97M-V": 200.9, "PBE0-D3(BJ)": 192.9, "r²SCAN-D4": 190.4, "LC-ωPBE-D3(BJ)": 205.8, "ωB97M-V in C-PCM": 215.4}, {"member": "OH⁻", "note": "Direct.", "ωB97M-V": 127.3, "PBE0-D3(BJ)": 132.1, "r²SCAN-D4": 132.3, "LC-ωPBE-D3(BJ)": 141.2, "ωB97M-V in C-PCM": 122.9}, {"member": "H₃O⁺ (hydrolysis)", "note": "Direct.", "ωB97M-V": 208.5, "PBE0-D3(BJ)": 203.9, "r²SCAN-D4": 196.1, "LC-ωPBE-D3(BJ)": 213.6, "ωB97M-V in C-PCM": 207.9}, {"member": "HF", "note": "Direct.", "ωB97M-V": 187.2, "PBE0-D3(BJ)": 185.9, "r²SCAN-D4": 179.4, "LC-ωPBE-D3(BJ)": 195.2, "ωB97M-V in C-PCM": 198.6}, {"member": "F⁻", "note": "Direct.", "ωB97M-V": 173.5, "PBE0-D3(BJ)": 181.0, "r²SCAN-D4": 180.3, "LC-ωPBE-D3(BJ)": 193.1, "ωB97M-V in C-PCM": 175.6}, {"member": "HF₂⁻", "note": "Direct.", "ωB97M-V": 177.1, "PBE0-D3(BJ)": 181.5, "r²SCAN-D4": 171.8, "LC-ωPBE-D3(BJ)": 192.8, "ωB97M-V in C-PCM": 178.2}, {"member": "HF with H₃O⁺", "note": "Dissociative. Its zero leaves out the coming together of HF and H₃O⁺ from a dilute bath, whose free energy is +21 kJ/mol by ωB97M-V at 1 mol/L, from three waters round each.", "ωB97M-V": 188.2, "PBE0-D3(BJ)": 187.2, "r²SCAN-D4": 180.4, "LC-ωPBE-D3(BJ)": 192.1, "ωB97M-V in C-PCM": 191.9}, {"member": "F⁻ with NH₄⁺", "note": "Direct. Its zero leaves out the coming together of F⁻ and NH₄⁺ from a dilute bath, whose free energy is −6 kJ/mol by ωB97M-V at 1 mol/L, from three waters round each.", "ωB97M-V": 186.6, "PBE0-D3(BJ)": 192.1, "r²SCAN-D4": 193.3, "LC-ωPBE-D3(BJ)": 205.0, "ωB97M-V in C-PCM": 183.1}, {"member": "HF₂⁻ with NH₄⁺", "note": "Direct. Its zero leaves out the coming together of HF₂⁻ and NH₄⁺ from a dilute bath, whose free energy is +11 kJ/mol by ωB97M-V at 1 mol/L, from three waters round each.", "ωB97M-V": 175.0, "PBE0-D3(BJ)": 180.0, "r²SCAN-D4": 173.2, "LC-ωPBE-D3(BJ)": 186.0, "ωB97M-V in C-PCM": 182.1}, {"member": "water, helped by NH₃", "note": "Direct.", "ωB97M-V": 178.2, "PBE0-D3(BJ)": 166.0, "r²SCAN-D4": 165.2, "LC-ωPBE-D3(BJ)": 188.0, "ωB97M-V in C-PCM": 182.9}, {"member": "OH⁻ with N(CH₃)₄⁺", "note": "Direct. Its zero leaves out the coming together of C₄H₁₂N⁺ and OH⁻ from a dilute bath, whose free energy is +6 kJ/mol by ωB97M-V at 1 mol/L, from three waters round each. Its record lists a doubt.", "ωB97M-V": 119.3, "PBE0-D3(BJ)": 115.9, "r²SCAN-D4": 119.3, "LC-ωPBE-D3(BJ)": 127.9, "ωB97M-V in C-PCM": 115.2}, {"member": "NH₂O⁻", "note": "Direct.", "ωB97M-V": 140.5, "PBE0-D3(BJ)": 148.4, "r²SCAN-D4": 136.7, "LC-ωPBE-D3(BJ)": 155.8, "ωB97M-V in C-PCM": 134.7}, {"member": "H₂O₂, as an oxidant", "note": "Oxidation in one step.", "ωB97M-V": 129.8, "PBE0-D3(BJ)": 115.2, "r²SCAN-D4": 88.2, "LC-ωPBE-D3(BJ)": 148.4, "ωB97M-V in C-PCM": 140.0}, {"member": "HO₂⁻, as an oxidant", "note": "Oxidation in several steps.", "ωB97M-V": 54.1, "r²SCAN-D4": 47.5, "LC-ωPBE-D3(BJ)": 97.7, "ωB97M-V in C-PCM": 50.7}, {"member": "peracetic acid, as an oxidant", "note": "Oxidation in one step.", "ωB97M-V": 107.1, "PBE0-D3(BJ)": 92.9, "r²SCAN-D4": 66.7, "LC-ωPBE-D3(BJ)": 123.0, "ωB97M-V in C-PCM": 121.5}, {"member": "H₂O₂ with HF, as an oxidant", "note": "Oxidation in several steps. Its zero leaves out the coming together of HF and H₂O₂ from a dilute bath, whose free energy is +10 kJ/mol by ωB97M-V at 1 mol/L, from three waters round each.", "ωB97M-V": 126.3, "PBE0-D3(BJ)": 113.3, "LC-ωPBE-D3(BJ)": 143.7, "ωB97M-V in C-PCM": 135.8}, {"member": "H₂O₂ with F⁻, as an oxidant", "note": "Oxidation in several steps. Its zero leaves out the coming together of F⁻ and H₂O₂ from a dilute bath, whose free energy is −6 kJ/mol by ωB97M-V at 1 mol/L, from three waters round each.", "ωB97M-V": 108.7, "PBE0-D3(BJ)": 104.6, "r²SCAN-D4": 73.6, "ωB97M-V in C-PCM": 106.2}, {"member": "H₂O₂ with NH₃, as an oxidant", "note": "Oxidation in several steps. Its zero leaves out the coming together of NH₃ and H₂O₂ from a dilute bath, whose free energy is +3 kJ/mol by ωB97M-V at 1 mol/L, from three waters round each.", "ωB97M-V": 77.7, "PBE0-D3(BJ)": 71.6, "r²SCAN-D4": 56.4, "LC-ωPBE-D3(BJ)": 105.4, "ωB97M-V in C-PCM": 83.0}, {"member": "H₂O₂ with HCl, as an oxidant", "note": "Oxidation in one step. Its zero leaves out the coming together of Cl⁻, H₃O⁺ and H₂O₂ from a dilute bath, whose free energy is +42 kJ/mol by ωB97M-V at 1 mol/L, from three waters round each. Its record lists a doubt.", "ωB97M-V": 139.3, "PBE0-D3(BJ)": 124.9, "r²SCAN-D4": 93.5, "LC-ωPBE-D3(BJ)": 159.2, "ωB97M-V in C-PCM": 151.5}, {"member": "peracetic acid with HF, as an oxidant", "note": "Oxidation in one step. Its zero leaves out the coming together of C₂H₄O₃ and HF from a dilute bath, whose free energy is +7 kJ/mol by ωB97M-V at 1 mol/L, from three waters round each.", "ωB97M-V": 118.4, "PBE0-D3(BJ)": 103.7, "r²SCAN-D4": 79.2, "LC-ωPBE-D3(BJ)": 132.6, "ωB97M-V in C-PCM": 128.5}, {"member": "H₂SO₅, as an oxidant", "note": "Oxidation in one step. Its zero leaves out the coming together of HSO₅⁻ and H₃O⁺ from a dilute bath, whose free energy is +20 kJ/mol by ωB97M-V at 1 mol/L, from three waters round each.", "ωB97M-V": 134.3, "PBE0-D3(BJ)": 106.8, "r²SCAN-D4": 74.9, "LC-ωPBE-D3(BJ)": 151.2, "ωB97M-V in C-PCM": 141.6}, {"member": "ClO⁻, as an oxidant", "note": "Oxidation in several steps.", "ωB97M-V": 51.5, "PBE0-D3(BJ)": 46.2, "r²SCAN-D4": 39.8, "LC-ωPBE-D3(BJ)": 70.9, "ωB97M-V in C-PCM": 50.8}]}, {"quantity": "the path's highest free energy above the separate reactants at 25 °C, in kJ/mol", "methods_and_checks": ["Each cluster is a free molecule, whose name gives the bond that breaks after a dash, or as atoms 1 and 2 of its SMILES, and one step's rate isn't a film's etch rate. The functionals' values are def2-TZVPD single points by PySCF 2.15.1, in SMD water unless another continuum is named, on B3LYP-D4's structures, which a learned potential proposed, and with B3LYP-D4's vibrations. Any CCSD(T) is Psi4 1.11's DLPNO, with MP2's correction to the basis limit and ωB97M-V's solvation. The separate reactants are the cluster alone, and the etchant with its waters, each at 1 mol/L but for water, which is pure. Every method's barrier is along the path whose top is the lowest found by ωB97M-V, though it may start from a minimum beside that path, and every method's highest free energy is on that same path, which needn't be the lowest by the other methods. These calculations missed their check against measurements. ωB97M-V's barriers are 13 kJ/mol (17%) off on average for molecules in water, and order 49 of 53 clearly different pairs rightly, but its differences are about as far off as the measured ones are large. Against films' etch rates it's 27 kJ/mol (30%) off for Si, Ge and their compounds, and 44 (54%) too low for metals' oxides. It orders only 24 of 35 clear pairs of films rightly, and wrongly makes nitride faster than silica in dilute HF, and Ge slower than Si in H₂O₂.", {"for": ["OH⁻", "H₃O⁺ (hydrolysis)", "water, helped by NH₃", "OH⁻ with N(CH₃)₄⁺"], "about": "Water's own path also runs in such a bath, so a barrier above water's doesn't mean that this etchant slows the step."}, {"for": ["HF with H₃O⁺", "F⁻ with NH₄⁺", "HF₂⁻ with NH₄⁺", "OH⁻ with N(CH₃)₄⁺", "H₂O₂ with HF, as an oxidant", "H₂O₂ with F⁻, as an oxidant", "H₂O₂ with NH₃, as an oxidant", "H₂O₂ with HCl, as an oxidant", "peracetic acid with HF, as an oxidant", "H₂SO₅, as an oxidant"], "about": "The etchant's parts start together, and the cost of bringing them together from a dilute bath is left out."}, {"for": ["H₂O₂, as an oxidant", "HO₂⁻, as an oxidant", "peracetic acid, as an oxidant", "H₂O₂ with HF, as an oxidant", "H₂O₂ with F⁻, as an oxidant", "H₂O₂ with NH₃, as an oxidant", "H₂O₂ with HCl, as an oxidant", "peracetic acid with HF, as an oxidant", "H₂SO₅, as an oxidant"], "about": "In our oxidations by peroxides, ωB97M-V is on average 14 kJ/mol (about 12% of the barrier) above CCSD(T) at 100 highest saddles whose O–O is over 1.7 Å, by up to 49, but on average level with it at 292 shorter ones. So a barrier with a long O–O is probably too high, and its choice between two mechanisms with unlike O–O lengths is unreliable."}, {"for": ["H₂O₂, as an oxidant", "HO₂⁻, as an oxidant", "peracetic acid, as an oxidant", "H₂O₂ with HF, as an oxidant", "H₂O₂ with F⁻, as an oxidant", "H₂O₂ with NH₃, as an oxidant", "H₂O₂ with HCl, as an oxidant", "peracetic acid with HF, as an oxidant", "H₂SO₅, as an oxidant", "ClO⁻, as an oxidant"], "about": "The products' complex is the lowest oxidised form that was found, which may lie further steps beyond the last saddle."}, {"for": ["ClO⁻, as an oxidant"], "about": "The search sought only the transfer of the oxidant's O, and not of its Cl, which may be much faster."}], "members": [{"member": "water", "ωB97M-V": 200.9, "PBE0-D3(BJ)": 192.9, "r²SCAN-D4": 190.4, "LC-ωPBE-D3(BJ)": 205.8, "ωB97M-V in C-PCM": 215.4}, {"member": "OH⁻", "ωB97M-V": 127.3, "PBE0-D3(BJ)": 132.1, "r²SCAN-D4": 132.3, "LC-ωPBE-D3(BJ)": 141.2, "ωB97M-V in C-PCM": 122.9}, {"member": "H₃O⁺ (hydrolysis)", "ωB97M-V": 208.5, "PBE0-D3(BJ)": 203.9, "r²SCAN-D4": 196.1, "LC-ωPBE-D3(BJ)": 213.6, "ωB97M-V in C-PCM": 207.9}, {"member": "HF", "ωB97M-V": 187.2, "PBE0-D3(BJ)": 185.9, "r²SCAN-D4": 179.4, "LC-ωPBE-D3(BJ)": 195.2, "ωB97M-V in C-PCM": 198.6}, {"member": "F⁻", "ωB97M-V": 173.5, "PBE0-D3(BJ)": 181.0, "r²SCAN-D4": 180.3, "LC-ωPBE-D3(BJ)": 193.1, "ωB97M-V in C-PCM": 175.6}, {"member": "HF₂⁻", "ωB97M-V": 177.1, "PBE0-D3(BJ)": 181.5, "r²SCAN-D4": 171.8, "LC-ωPBE-D3(BJ)": 192.8, "ωB97M-V in C-PCM": 178.2}, {"member": "HF with H₃O⁺", "ωB97M-V": 188.2, "PBE0-D3(BJ)": 187.2, "r²SCAN-D4": 180.4, "LC-ωPBE-D3(BJ)": 192.1, "ωB97M-V in C-PCM": 191.9}, {"member": "F⁻ with NH₄⁺", "ωB97M-V": 186.6, "PBE0-D3(BJ)": 192.1, "r²SCAN-D4": 193.3, "LC-ωPBE-D3(BJ)": 205.0, "ωB97M-V in C-PCM": 183.1}, {"member": "HF₂⁻ with NH₄⁺", "ωB97M-V": 175.0, "PBE0-D3(BJ)": 180.0, "r²SCAN-D4": 173.2, "LC-ωPBE-D3(BJ)": 186.0, "ωB97M-V in C-PCM": 182.1}, {"member": "water, helped by NH₃", "ωB97M-V": 178.2, "PBE0-D3(BJ)": 166.0, "r²SCAN-D4": 165.2, "LC-ωPBE-D3(BJ)": 188.0, "ωB97M-V in C-PCM": 182.9}, {"member": "OH⁻ with N(CH₃)₄⁺", "ωB97M-V": 119.3, "PBE0-D3(BJ)": 115.9, "r²SCAN-D4": 119.3, "LC-ωPBE-D3(BJ)": 127.9, "ωB97M-V in C-PCM": 115.2}, {"member": "NH₂O⁻", "ωB97M-V": 140.5, "PBE0-D3(BJ)": 148.4, "r²SCAN-D4": 136.7, "LC-ωPBE-D3(BJ)": 155.8, "ωB97M-V in C-PCM": 134.7}, {"member": "H₂O₂, as an oxidant", "ωB97M-V": 129.8, "PBE0-D3(BJ)": 115.2, "r²SCAN-D4": 88.2, "LC-ωPBE-D3(BJ)": 148.4, "ωB97M-V in C-PCM": 140.0}, {"member": "HO₂⁻, as an oxidant", "ωB97M-V": 54.1, "r²SCAN-D4": 47.5, "LC-ωPBE-D3(BJ)": 97.7, "ωB97M-V in C-PCM": 50.7}, {"member": "peracetic acid, as an oxidant", "ωB97M-V": 107.1, "PBE0-D3(BJ)": 92.9, "r²SCAN-D4": 66.7, "LC-ωPBE-D3(BJ)": 123.0, "ωB97M-V in C-PCM": 121.5}, {"member": "H₂O₂ with HF, as an oxidant", "ωB97M-V": 126.3, "PBE0-D3(BJ)": 113.3, "LC-ωPBE-D3(BJ)": 143.7, "ωB97M-V in C-PCM": 135.8}, {"member": "H₂O₂ with F⁻, as an oxidant", "ωB97M-V": 108.7, "PBE0-D3(BJ)": 104.6, "r²SCAN-D4": 73.6, "ωB97M-V in C-PCM": 106.2}, {"member": "H₂O₂ with NH₃, as an oxidant", "ωB97M-V": 77.7, "PBE0-D3(BJ)": 71.6, "r²SCAN-D4": 56.4, "LC-ωPBE-D3(BJ)": 105.4, "ωB97M-V in C-PCM": 83.0}, {"member": "H₂O₂ with HCl, as an oxidant", "ωB97M-V": 139.3, "PBE0-D3(BJ)": 124.9, "r²SCAN-D4": 93.5, "LC-ωPBE-D3(BJ)": 159.2, "ωB97M-V in C-PCM": 151.5}, {"member": "peracetic acid with HF, as an oxidant", "ωB97M-V": 118.4, "PBE0-D3(BJ)": 103.7, "r²SCAN-D4": 79.2, "LC-ωPBE-D3(BJ)": 132.6, "ωB97M-V in C-PCM": 128.5}, {"member": "H₂SO₅, as an oxidant", "ωB97M-V": 134.3, "PBE0-D3(BJ)": 106.8, "r²SCAN-D4": 74.9, "LC-ωPBE-D3(BJ)": 151.2, "ωB97M-V in C-PCM": 141.6}, {"member": "ClO⁻, as an oxidant", "ωB97M-V": 51.5, "PBE0-D3(BJ)": 46.2, "r²SCAN-D4": 39.8, "LC-ωPBE-D3(BJ)": 70.9, "ωB97M-V in C-PCM": 50.8}]}, {"quantity": "the free energy of the whole reaction with the neutral reagent, between separate molecules with no explicit water at 25 °C, in kJ/mol", "methods_and_checks": ["Each cluster is a free molecule, whose name gives the bond that breaks after a dash, or as atoms 1 and 2 of its SMILES, and one step's rate isn't a film's etch rate. The functionals' values are def2-TZVPD single points by PySCF 2.15.1, in SMD water unless another continuum is named, on B3LYP-D4's structures, which a learned potential proposed, and with B3LYP-D4's vibrations. Any CCSD(T) is Psi4 1.11's DLPNO, with MP2's correction to the basis limit and ωB97M-V's solvation. The separate reactants are the cluster alone, and the etchant with its waters, each at 1 mol/L but for water, which is pure.", "Against eight measured equilibria, ωB97M-V's net reactions are 28 kJ/mol (109%) too favourable for the four in which HF replaces a borate's OH, and 6 (47%) off on average for the rest.", {"for": ["HF"], "about": "Against the NBS tables (Wagman et al., J. Phys. Chem. Ref. Data 11, Suppl. 2, 1982), ωB97M-V in SMD hydrates a lone HF 14 kJ/mol (43%) too weakly, and a water 4 kJ/mol (16%) too strongly, which by itself makes the side with HF too high."}], "members": [{"member": "water", "ωB97M-V": 6.5, "PBE0-D3(BJ)": 21.6, "r²SCAN-D4": 10.5, "LC-ωPBE-D3(BJ)": 16.8, "CCSD(T)": 15.1, "ωB97M-V in C-PCM": 6.5}, {"member": "HF", "ωB97M-V": -25.9, "PBE0-D3(BJ)": -7.2, "r²SCAN-D4": -21.2, "LC-ωPBE-D3(BJ)": -14.5, "CCSD(T)": -12.6, "ωB97M-V in C-PCM": -24.1}, {"member": "H₂O₂, as an oxidant", "ωB97M-V": -410.6, "PBE0-D3(BJ)": -389.5, "r²SCAN-D4": -400.3, "LC-ωPBE-D3(BJ)": -403.6, "CCSD(T)": -415.7, "ωB97M-V in C-PCM": -409.4}, {"member": "peracetic acid, as an oxidant", "ωB97M-V": -414.0, "PBE0-D3(BJ)": -390.5, "r²SCAN-D4": -394.1, "LC-ωPBE-D3(BJ)": -408.0, "CCSD(T)": -416.3, "ωB97M-V in C-PCM": -410.8}, {"member": "H₂SO₅, as an oxidant", "ωB97M-V": -432.8, "PBE0-D3(BJ)": -411.6, "r²SCAN-D4": -414.9, "LC-ωPBE-D3(BJ)": -429.3, "CCSD(T)": -435.5, "ωB97M-V in C-PCM": -430.7}], "agreement": {"margin": 4.0, "all methods": {"on_each_member's_sign": {"agree": 5, "disagree": 0}, "on_each_pair's_order": {"agree": 9, "disagree": 1}}, "PBE0-D3(BJ) against ωB97M-V": {"on_each_member's_sign": {"agree": 5, "disagree": 0}, "on_each_pair's_order": {"agree": 9, "disagree": 0, "too_close_to_tell": 1}, "mean_difference": 19.9, "mean_absolute_difference_as_percent_of_the_mean_size": 7.7, "mean_absolute_difference_in_changes_between_members_as_percent_of_their_mean_size": 1.5}, "r²SCAN-D4 against ωB97M-V": {"on_each_member's_sign": {"agree": 5, "disagree": 0}, "on_each_pair's_order": {"agree": 9, "disagree": 0, "too_close_to_tell": 1}, "mean_difference": 11.4, "mean_absolute_difference_as_percent_of_the_mean_size": 4.4, "mean_absolute_difference_in_changes_between_members_as_percent_of_their_mean_size": 3.6}, "LC-ωPBE-D3(BJ) against ωB97M-V": {"on_each_member's_sign": {"agree": 5, "disagree": 0}, "on_each_pair's_order": {"agree": 9, "disagree": 0, "too_close_to_tell": 1}, "mean_difference": 7.64, "mean_absolute_difference_as_percent_of_the_mean_size": 3.0, "mean_absolute_difference_in_changes_between_members_as_percent_of_their_mean_size": 1.6}, "CCSD(T) against ωB97M-V": {"on_each_member's_sign": {"agree": 5, "disagree": 0}, "on_each_pair's_order": {"agree": 9, "disagree": 0, "too_close_to_tell": 1}, "mean_difference": 2.36, "mean_absolute_difference_as_percent_of_the_mean_size": 2.5, "mean_absolute_difference_in_changes_between_members_as_percent_of_their_mean_size": 3.8}, "ωB97M-V in C-PCM against ωB97M-V": {"on_each_member's_sign": {"agree": 5, "disagree": 0}, "on_each_pair's_order": {"agree": 9, "disagree": 0, "too_close_to_tell": 1}, "mean_difference": 1.66, "mean_absolute_difference_as_percent_of_the_mean_size": 0.6, "mean_absolute_difference_in_changes_between_members_as_percent_of_their_mean_size": 0.6}}}]}